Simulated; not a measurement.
{"formula": "K6CuSi2O8", "space_group": "P-1", "property": "dielectric response", "method": {"name": "r²SCAN finite displacements for the vibrations and the Born charges, by forces and Berry phases, and HSE06 perturbation theory for the electronic permittivity, at 0 K, in its magnetic order", "program": "dft", "known_error": "In our tests of this method on magnetic insulators in which HSE06 gave a value, most of them with a U, the electronic permittivity was typically 5% from the measured one (12 crystals, whose mean errors reached 10%), and the static one typically 7% (15, many measured at room temperature, whose mean errors reached 21%)."}, "notes": ["Perturbation theory here doesn't take r²SCAN with spin, so the electronic permittivity is HSE06's, on the same structure.", "The indices and the reflectance, at normal incidence, hold well below the gap and above the vibrations, and the polarisability is by Clausius and Mossotti's relation. A single permittivity is a mean over directions, and the single index and the reflectance follow from the mean electronic permittivity. The principal indices are listed lowest first, and the birefringence is their spread.", "Tensors have x along a and y in the plane of a and b, and a Born tensor is that of the atom at its site's listed position, with a row for each direction of the field. An element's sites are numbered in the structure's order.", "The listed frequencies are harmonic, at Γ and transverse, with each degenerate set given once. Stability away from Γ wasn't calculated.", "The remaining notes are on the crystal's structure and ground state.", "r²SCAN can choose the wrong magnetic order, or give one to a crystal that really has none."], "caution": "The crystal's structure or ground state is in some doubt; see the notes after the results.", "values": {"static_permittivity": 6.59, "electronic_permittivity": 2.46, "ionic_permittivity": 4.13, "refractive_index": 1.57, "principal_refractive_indices": [1.528, 1.547, 1.627], "birefringence": 0.099, "reflectance_below_the_gap": 0.049, "electronic_polarisability_Å3_per_formula_unit": 22.5, "static_permittivity_tensor": [[6.99, -0.23, -0.77], [-0.23, 6.27, 0.59], [-0.77, 0.59, 6.51]], "electronic_permittivity_tensor": [[2.37, -0.07, -0.03], [-0.07, 2.51, 0.12], [-0.03, 0.12, 2.5]], "born_charges_e": [{"site": "K1", "mean": 1.18, "tensor": [[1.16, 0.09, -0.04], [0.08, 1.15, 0.03], [-0.03, -0.05, 1.22]]}, {"site": "K2", "mean": 1.14, "tensor": [[1.27, 0.02, 0.02], [0.05, 1.1, -0.17], [0.02, -0.08, 1.03]]}, {"site": "K3", "mean": 1.18, "tensor": [[1.04, -0.18, 0.09], [-0.17, 1.2, -0.01], [0.08, -0.01, 1.31]]}, {"site": "Cu", "mean": 1.21, "tensor": [[0.46, -0.58, 0.04], [-0.59, 1.6, 0.68], [0.05, 0.67, 1.58]]}, {"site": "Si", "mean": 2.57, "tensor": [[2.45, 0, -0.43], [-0.07, 2.74, 0.66], [-0.46, 0.64, 2.52]]}, {"site": "O1", "mean": -1.61, "tensor": [[-1.26, 0.33, 0], [0.28, -1.7, -0.33], [-0.07, -0.17, -1.86]]}, {"site": "O2", "mean": -1.73, "tensor": [[-1.57, -0.28, -0.03], [-0.34, -2.09, -0.3], [-0.07, -0.37, -1.52]]}, {"site": "O3", "mean": -1.6, "tensor": [[-1.26, 0.34, -0.04], [0.39, -1.78, -0.14], [0.01, -0.3, -1.78]]}, {"site": "O4", "mean": -1.74, "tensor": [[-2.07, -0.02, 0.41], [0.08, -1.43, -0.09], [0.49, 0, -1.71]]}], "infrared_active_frequencies_cm-1": [86, 92, 117, 127, 128, 143, 146, 155, 165, 181, 186, 199, 217, 307, 333, 380, 458, 472, 512, 520, 793, 807, 902, 941], "permittivity_that_each_adds": [0.26, 0.63, 0.1, 0.49, 0.2, 0.08, 0.01, 0.03, 0.18, 0.21, 0.42, 0.6, 0.16, 0.16, 0.02, 0.0, 0.01, 0.03, 0.08, 0.18, 0.0, 0.07, 0.11, 0.08], "other_optical_frequencies_cm-1": [57, 85, 110, 121, 129, 135, 137, 146, 152, 165, 176, 184, 202, 246, 280, 319, 445, 467, 502, 577, 794, 798, 922, 942], "highest_polar_longitudinal_frequency_cm-1": 993}, "structure": {"cell": {"a": 6.17, "b": 6.675, "c": 7.499, "alpha": 83.28, "beta": 87.48, "gamma": 69.87}, "sites": [["K", "2i", 0.1996, 0.1953, 0.5255], ["K", "2i", 0.2738, 0.3137, 0.0597], ["K", "2i", 0.3462, 0.6701, 0.3347], ["Cu", "1a", 0, 0, 0], ["Si", "2i", 0.2186, 0.7399, 0.7685], ["O", "2i", 0.0191, 0.0423, 0.2526], ["O", "2i", 0.1677, 0.5318, 0.7144], ["O", "2i", 0.254, 0.7291, 0.9895], ["O", "2i", 0.4363, 0.7754, 0.6579]], "relaxed_in": "r²SCAN", "starting_structure": "a calculated one from the Materials Project"}, "ground_state": {"method": "r²SCAN", "program": "dft", "energy_above_hull_meV_per_atom": 0, "magnetic_order": "antiferromagnetic"}, "notes_on_the_results": {"notes": ["Of the 4.13 that the ions add to the mean permittivity, 0.63 comes from the vibration at 92 cm⁻¹ (kinetic energy 77% K and 14% Cu), 0.60 from that at 199 cm⁻¹ (54% O, 32% K and 12% Si) and 0.49 from that at 127 cm⁻¹ (69% K, 16% O and 10% Cu). The lowest vibration that adds 0.1 or more is at 86 cm⁻¹ (91% K), and adds 0.26. The polar vibrations' mean frequency, weighted by what each adds and taken over inverse squares, is 139 cm⁻¹.", "The lowest optical vibration's kinetic energy is 95% K, and the highest one's 53% O and 47% Si.", "The structure's symmetry forbids piezoelectricity.", "For comparison, the crystal was relaxed again and calculated wholly in PBEsol, with a U of 7 eV on Cu. Its volume there is 0.5% smaller. Its gap on the k-mesh is then 1.72 eV. That gives a mean electronic permittivity of 2.77 and a static one of 7.37, with the lowest vibration at 56 cm⁻¹. That relaxation, and any run in PBEsol with phonons or Berry phases, count in this record's times, but not in its values.", "The remaining notes are on the crystal's structure and ground state.", "Without a U, the gap in r²SCAN of a compound with moments on an open d shell can be several times too narrow."]}, "run_times": {"this_property": ["r²SCAN finite-difference Γ-point phonons with their ground state (34 atoms, 36 k-points, spin-polarised): 17 min on 16 vCPUs (AMD EPYC).", "r²SCAN single point with Berry-phase polarisation, 52 runs (34 atoms, 45 k-points, spin-polarised): 19 to 71 s each on 16 vCPUs (AMD EPYC), summing to 43 min.", "HSE06 single point (34 atoms, 12 k-points, spin-polarised): 50 s on 16 vCPUs (AMD EPYC).", "HSE06 DFPT permittivity and Born charges with their ground state (34 atoms, 12 k-points, further k-points of its own for the field's response, spin-polarised): 11 min on 32 vCPUs (AMD EPYC).", "PBEsol+U single point, 3 runs (34 atoms, spin-polarised): from 12 s (24 k-points) to 29 s (72 k-points) on 16 vCPUs (AMD EPYC), summing to 55 s.", "PBEsol+U search for the lowest filling of the orbitals (34 atoms, 6 k-points, spin-polarised, light settings): 9 s on 4 vCPUs (AMD EPYC).", "PBEsol+U relaxation (34 atoms, 24 k-points, spin-polarised, 5 steps): 28 s on 16 vCPUs (AMD EPYC).", "PBEsol+U single point with band energies, 2 runs (34 atoms, 72 k-points, spin-polarised): 32 s (bands at 30 k-points) and 58 s (bands at 85 k-points) on 16 vCPUs (AMD EPYC).", "PBEsol+U DFPT Γ-point phonons, permittivity and Born charges with their ground state (34 atoms, 36 k-points, further k-points of its own for the field's response, spin-polarised): 5.0 min on 16 vCPUs (AMD EPYC).", "Together these used 24 vCPU-hours."]}}